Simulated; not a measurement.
{"property": "core-level binding energies and their shifts (XPS)", "surface": "bare Al(111)", "species": "O3 (ozone), adsorbed whole. 3 of its O are each bonded to 1 Al of the surface.", "structure_from": "r²SCAN+rVV10 in our DFT code relaxed it, after a search with a learned potential. It's the lowest structure found in which the adsorbate stays whole, but the search also met a lower product of a reaction. In that functional it lies at -4.38 eV from the clean slab and the free adsorbate.", "series": ["Core levels after adsorption of oxidants on bare Al(111), changing the oxidant", "Core levels after adsorption of O3 on the close-packed faces of bare metals, changing the metal"], "slab": "The slab was cut from the bulk crystal, with 4 atomic layers. The lowest 2 are held at the bulk's places. Here its cell has 64 Al and 3 O in all, on 1.10 nm², which makes 0.91 of the added species per nm².", "definition": "A binding energy is the energy that takes one electron out of that atom's core shell, with the other electrons relaxed and the nuclei held, as in the main line of an X-ray photoelectron spectrum (XPS). It counts from the Fermi level. For a shift from a gas, the clean face's work function is added. A shift is this line less the other, so that a positive one is a higher binding energy. Its initial-state part is the change in the depth of the shell's Kohn–Sham level without a hole, and its final-state part is the rest, which is negative where the hole is better screened. Satellites, multiplets and vibrations are left out.", "method": "Plane-wave PAW DFT in VASP 6.6.1, in r²SCAN, RPBE and PBEsol, all on that one structure, with a cutoff of 450 eV, real-space projectors, Gaussian smearing of 0.15 eV, a Γ-centred 3×3 mesh, and the Coulomb kernel cut off across the vacuum. The PAW files are Al_GW and O. Each energy is the difference of two self-consistent total energies, with and without the hole (ΔSCF). The hole is spherical and has no spin, and the rest of the core is frozen. The runs have no spin. The electron goes to the Fermi level. Our own classical correction, for a charge and its mirror image with the calculated dipole, takes out the repulsion of the hole's periodic images. Charges are Bader's, from critic2, and count the hole's own. They're only a rough guide to a shift, since a hole makes its atom's basin swell, and the border between two atoms of one element moves easily. So a species' gain of Bader electrons overstates what the hole draws from the slab, most of all where its atom is bonded to the surface. A bond here is a distance within about 0.4 Å of the sum of two covalent radii.", "scale": "The calculation gives only differences, so each functional is made to match one measured line of each element, which no shift depends on: O 1s at 539.9 eV in H2O gas (as given by Ozaki et al., 2016); Al 2p3/2 at 72.7 eV from the Fermi level in aluminium (as given by Preobrajenski et al., 2021).", "known_errors": "Our lab check was on faces of metals, clean and with atoms or small molecules. r²SCAN missed 19 measured shifts of the substrate's own top atoms by 0.07 eV on average, or 20% of their mean size (RPBE by 0.06 eV and PBEsol by 0.06 eV), and by 0.1 at most, and had the right sign in 15 of the 15 of 0.2 eV or more. It missed 34 binding energies by 0.20 eV on average, or 0.05% (RPBE by 0.26 eV and PBEsol by 0.27 eV), and by 0.7 at most. In a change of those from one species or surface to another it missed by 0.29 eV, or 23% of the changes' mean size. That met our own marks. It had no case like this one, with such a species on this sort of substrate, so these values' errors may be larger. On the molecules by which we chose the PAW files, r²SCAN's shifts differed on average from those of all-electron PySCF, whose whole core relaxes, by 0.03 eV for O (2%; 8 molecules; 0.05 eV in the final-state part alone) and 0.15 eV for Al (6%; 6 molecules; 0.09 eV in the final-state part alone). In tests on Al, Cu or Ru, a line moved by 0.02 eV on average and 0.07 at most with the holes twice as far apart, at the same coverage (6 holes, in PBEsol); by 0.01 eV on average and 0.02 at most with a finer k-mesh (6 holes, in PBEsol); by 0.04 eV on average and 0.14 at most with a cutoff of 600 eV and exact projectors (6 holes, in r²SCAN). At the top of a tall species the holes' distance moved one by 0.11 eV. No thicker slab of a metal was tested. No shift of a surface species from a free molecule was checked against measurements, and such a one also has the error of the face's vacuum level. The lines are for this coverage, and include the field of the species in the other cells. In three PBEsol tests outside metals, a quarter of the coverage moved a line by 0.14 to 0.37 eV, or 14 to 27% of the species' change to the vacuum level. A line also depends on its structure: bonds 0.02 Å shorter moved one molecule's Hf 4f by 0.22 eV.", "substrate": {"about": "Its own lines are of a hole in a supercell of 64 atoms of the bulk crystal, at the slab's calculated lattice. The scales' crystals have lattices of their own, so even a pure metal's line can differ a little from the one that sets its scale.", "binding_energy_eV": {"Al 2p3/2": {"r²SCAN": 72.65, "RPBE": 72.64, "PBEsol": 72.64}}, "clean_face's_work_function_eV": {"r²SCAN": 4.07, "RPBE": 3.97, "PBEsol": 4.1}, "work_function_with_the_species_in_r²SCAN_eV": 4.59}, "lines": [{"line": "O 1s", "atom": "O1", "which_is": "O in O3, bonded to 2 O, and to Al of the surface", "atoms_like_it_with_itself": 1, "bond_lengths_ang": {"O": [1.46, 1.47], "surface Al": [2.04]}, "height_over_the_clean_face's_outermost_heavy_atom_ang": 1.8, "binding_energy_eV": {"r²SCAN": 533.46, "RPBE": 533.35, "PBEsol": 533.5}, "shifts": [{"from": "free O3's O bonded to 2 O", "eV": {"r²SCAN": -9.76, "RPBE": -9.71, "PBEsol": -9.65}, "initial-state_part_in_r²SCAN_eV": -4.31, "final-state_part_in_r²SCAN_eV": -5.45}], "in_r²SCAN": {"bader_charge_without_and_with_the_hole_e": [-0.32, -0.25], "species'_gain_of_bader_electrons_with_the_hole": 0.91, "correction_for_the_hole's_images_already_included_eV": 0.0}}, {"line": "O 1s", "atom": "O2", "which_is": "O in O3, bonded to O, and to Al of the surface", "atoms_like_it_with_itself": 2, "bond_lengths_ang": {"O": [1.47], "surface Al": [1.83]}, "height_over_the_clean_face's_outermost_heavy_atom_ang": 1.8, "binding_energy_eV": {"r²SCAN": 530.79, "RPBE": 530.71, "PBEsol": 530.87}, "shifts": [{"from": "free O3's O bonded to O", "eV": {"r²SCAN": -6.89, "RPBE": -6.9, "PBEsol": -6.81}, "initial-state_part_in_r²SCAN_eV": -2.23, "final-state_part_in_r²SCAN_eV": -4.66}], "in_r²SCAN": {"bader_charge_without_and_with_the_hole_e": [-0.75, -0.56], "species'_gain_of_bader_electrons_with_the_hole": 0.79, "correction_for_the_hole's_images_already_included_eV": 0.0}}, {"line": "Al 2p3/2", "atom": "Al3", "which_is": "surface Al bonded to 9 Al, and to O of the species", "atoms_like_it_with_itself": 3, "bond_lengths_ang": {"Al": "2.75 to 2.99", "species O": [1.83]}, "height_over_the_clean_face's_outermost_heavy_atom_ang": 0.2, "binding_energy_eV": {"r²SCAN": 72.82, "RPBE": 72.83, "PBEsol": 72.82}, "shifts": [{"from": "the substrate's own line", "eV": {"r²SCAN": 0.17, "RPBE": 0.19, "PBEsol": 0.18}, "initial-state_part_in_r²SCAN_eV": 0.04, "final-state_part_in_r²SCAN_eV": 0.13}], "in_r²SCAN": {"bader_charge_without_and_with_the_hole_e": [0.7, -0.55], "range_of_the_like_atoms'_initial-state_shifts_from_this_one_eV": [-0.02, 0.34], "correction_for_the_hole's_images_already_included_eV": 0.0}}], "agreement_of_the_functionals": {"shifts_whose_sign_they_agree_on": 3, "shifts_whose_sign_they_disagree_on": 0, "their_mean_span": "0.08 eV, or 1% of the shifts' mean size"}, "clean_face's_top_atoms'_binding_energies_in_r²SCAN_eV": ["Al bonded to 9 Al, 0.0 Å deep: 72.58", "Al bonded to 12 Al, 2.3 Å deep: 72.63"], "structure": {"about": "In Å, with z along the outward normal. The atoms with lines are numbered, and the rest of the species and the slab's nearest atoms follow.", "cell_ang": [[11.281, 0.0, 0.0], [-5.641, 9.77, 0.0], [0.0, 0.0, 19.0]], "atoms": ["O1 0.00 0.00 0.00", "O2 1.18 0.86 0.01", "Al3 -1.50 1.49 -1.68", "O -1.21 0.82 0.00", "Al 1.50 1.49 -1.68", "Al 0.00 -1.07 -1.74", "Al -2.83 3.90 -1.79", "Al -4.26 1.42 -1.82", "Al 0.00 3.90 -1.83", "Al -2.80 2.24 -4.12", "Al -2.85 -1.04 -1.86", "Al -1.38 -0.18 -4.05", "Al 0.01 2.21 -4.06", "Al 2.86 -1.04 -1.85"]}, "run_times": ["the ground state of a slab in VASP, in PBEsol and then RPBE and then r²SCAN (67 atoms): 486 s on 16 vCPUs (AMD EPYC).", "a core hole of a slab in VASP, in PBEsol and then RPBE and then r²SCAN, 3 runs (67 atoms): 482 to 651 s each on 16 vCPUs (AMD EPYC)."]}